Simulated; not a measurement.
{"step": "IrF6* → IrF5* + F*", "covered_by": "Al*, 4 in the cell, or 3.9 a nm²", "face": "IrAl(110)", "about": "Part of a network of reactions for the thermal atomic layer deposition of IrAl on itself. The slab was cut from the crystal at rev-vdW-DF2's lattice (a = 3.006 Å), and is 6.5 Å thick, with its lowest 50% of atoms held and Al and Ir outermost. In rev-vdW-DF2 it had the lowest surface energy, by only 1 to 3%, of 8 endings of 5 low-index faces that aren't polar, each in its smallest cell, at chemical potentials midway between those of the film's equilibria with its two neighbouring solids. In rev-vdW-DF2's tests of this slab with Cl, CO and an adatom, a finer k-mesh than the energies' moved an energy of adsorption by up to 0.04 eV (2.2%), a wider cell (where the site was the same) by 0.02 eV (1.0%), and more held layers by 0.08 eV (4.1%), where the percentages are of those energies' mean size.", "method": "Plane-wave PAW DFT in our DFT code. rev-vdW-DF2 made the structures and vibrations, from starts that learned potentials proposed, and r²SCAN+rVV10, optB88-vdW and RPBE are single points on those structures. optB88-vdW is close kin to rev-vdW-DF2, so their agreement shows little. RPBE has no dispersion, so it binds large fragments too weakly, to the slab and to each other. A star marks what is adsorbed. Energies are electronic, with no zero-point energy unless they say so. PET-MAD ran with D3 dispersion. The slab is Al32Ir32, with its lowest 32 atoms held, in a cell of 1.02 nm² by 25 Å, with a dipole correction. Its k-mesh is 2×2 shifted for structures and 3×3 for energies, which are extrapolated from a Gaussian smearing of 0.2 eV. Each energy had a search for lower electronic states. rev-vdW-DF2's also tested for a magnet, and the other methods have spin only where it found one. In a bond or a structure the slab's atoms are marked (s) and the layer's (l), and z is from the slab's highest atom under the layer alone. Atoms count as bonded within 1.22 times the sum of their covalent radii plus 0.1 Å, and hollows of different stacking aren't told apart. Wavenumbers are with the slab held still, so by the reduced mass the stretch of a bond to one of its atoms is too low, by up to about half where that atom is much the lighter. The layer is held still too, so the stretch of a heavy atom's bond to one of its light atoms can be several times too low. The layer serves as the surface. Its atoms stay near their places in the lowest arrangement found in which all touch the slab, and none of the slab's moves by over about 1.8 Å. Each energy is taken against that layer alone. Whatever the equation names is added to the whole layer. Whether such a layer would form, or last at a process's temperature, isn't tested here. Each reactant and product is at its lowest found, in a cell of its own with the whole layer.", "the_layer_alone_in_rev-vdW-DF2": {"copies_by_their_bonds": {"Al to 2 Al and 2 Ir": 4}}, "search": "The learned potential PET-MAD began 18 scans and 40 guesses with the bonds half made, and refined the lowest. DFT tried 3 of its lowest paths, and a lower one may exist. Moves between sites are taken to be faster than the step.", "known_errors": ["Against 15 barriers of small molecules on Ru, Rh, Ir and NiAl, derived from measurements (three are those of functionals that match molecular beams, one of them RPBE), the mean absolute error was 0.41 eV (46% of the mean size) in rev-vdW-DF2, 0.50 (55%) in r²SCAN+rVV10, 0.35 (39%) in optB88-vdW and 0.16 (18%) in RPBE. On average rev-vdW-DF2 put the 7 from the gas 0.56 eV (77%) too low, the 5 splittings on the surface 0.29 eV (31%) too low and the 3 recombinations 0.28 eV (22%) too high. In rev-vdW-DF2, 29 differences between them of over 0.2 eV (0.87 on average) were 58% off, and 86% had the right sign. So rev-vdW-DF2 missed our pass mark (0.2 eV and 25%, with differences under 50% off and 85% right in sign). RPBE met it. Trends between faces are barely tested. No measured case had a halogen, a precursor or a large ligand, or was on Mo or a silicide.", "In all 26 whole reactions that were checked against tabulated enthalpies (of metal halides, carbonyls and RuO₄), all four methods put the way from the gaseous precursor to the film too far uphill, by a mean 1.6 to 1.9 eV a molecule (47% to 57% of the mean size). Their spread doesn't show this error, and how it's shared among the steps is unknown.", "That check is of clean faces. Among spectators only two values were checked, water's binding among O on Ru and CO's barrier to burning among O on Rh (with 0.44 of a layer, against the measured 0.5), and the mean absolute error was 0.18 eV (20% of the mean size) in rev-vdW-DF2, 0.33 (37%) in r²SCAN+rVV10, 0.18 (21%) in optB88-vdW and 0.27 (30%) in RPBE. These are too few for a pass.", "A lower arrangement may exist. A fragment that is no step's reactant has seldom had such a start.", "Of 161 random states and tops on covered faces, a search twice as long from another seed found one lower by over 0.1 eV for 29 (18%), by 1.12 eV at most, and only a higher one for 25. It found one for 1 of the 2 that had none.", "In 14 random cases with no spin in the narrower cells, VASP's r²SCAN+rVV10 gave the saddles' heights over their two ends within 0.008 eV of this program's on average (1.0% of their mean size), and 0.04 eV at worst."], "outcome": "On the lowest proposed path DFT couldn't converge this step's saddle, so the barrier is only an estimate, which may be too high or too low. The top is no stationary point: DFT relaxed it with its reacting coordinates held where PET-MAD's path was highest, and with springs on any other bond within the adsorbate that was about to part. ", "top_above_the_free_molecule_eV": {"clean": {"rev-vdW-DF2": -4.17, "r²SCAN+rVV10": -4.51, "optB88-vdW": -4.67, "RPBE": -2.59}}, "in_rev-vdW-DF2": {"apart": {"IrF6*": "Ir to 2 Al; F to 1 Al (×4)"}, "at_the_top": {"bonds_to_the_slab_Å": {"Ir1–Al(l)": [2.51, 2.89], "F2–Al(s)": [1.77], "F3–Al(l)": [1.71], "F5–Al(l)": [1.78], "F7–Al(l)": [1.76]}, "own_bonds_Å": {"Ir1–F2": 2.19, "Ir1–F4": 1.9, "Ir1–F5": 2.19, "Ir1–F6": 1.9, "Ir1–F7": 2.24}, "bader_charge_e": -3.19, "bader_charges_e": {"Ir1": 1.14, "F2": -0.83, "F3": -0.81, "F4": -0.54, "F5": -0.82, "F6": -0.53, "F7": -0.79}, "work_function_eV": {"the_layer_alone": 4.16, "with_it": 6.24}, "moment_of_the_cell_μB": 0.63, "wavenumbers_cm-1": "189i 43 60 64 98 102 136 163 173 207 211 227 250 273 323 443 476 503 544 598 614", "structure_Å": "Ir1 0.00 0.00 3.52; F2 -1.30 -1.29 2.32; F3 2.18 -0.93 3.34; F4 -0.18 -1.59 4.53; F5 0.27 1.95 2.58; F6 0.96 1.01 4.81; F7 -1.89 1.18 3.30; Al(l) 1.76 -0.39 1.77; Al(l) -1.33 1.90 1.79; Al(s) -1.45 -1.49 0.57"}}, "notes": ["Where a top lies below the reactants or the products, the barrier is only the rise to the higher of those."], "doubts": ["Some of these results are doubtful; see the notes after them."], "notes_on_the_results": {"doubts": ["In rev-vdW-DF2 2 of 4 starts of IrF6* didn't stay as they were. The lowest of those became IrF2* + 4 F*, 9.29 eV below the given state, which may be short-lived.", "On PET-MAD 33 of 112 starts of IrF6* broke up, so it may split as it lands. Its state is only the lowest that stayed whole.", "The clean face's top moves an atom of the slab by 1.42 Å, so it doesn't simply lie on the face as that was cut.", "Another path has a saddle in rev-vdW-DF2, at +0.46 eV from this top."]}, "run_times": ["a search for a fragment's layers with the learned potential PET-MAD (84 atoms): 885 s on 16 vCPUs (AMD EPYC).", "anneals by molecular dynamics, and relaxations with a learned potential, and not DFT (68 atoms): 103 s on one shared H100.", "relaxations with a learned potential, and not DFT (68 atoms): 1 s on one shared H100.", "rev-vdW-DF2 relaxation of a slab in our DFT code, 5 runs (68 atoms): 38 to 72 s each on 16 vCPUs (AMD EPYC, Intel Xeon).", "rev-vdW-DF2 single point on a slab in our DFT code, with a search for lower electronic states, 4 runs (68 to 75 atoms): 30 to 505 s each on 16 vCPUs (AMD EPYC, Intel Xeon).", "a search for a fragment's poses with the learned potential PET-MAD (75 atoms): 834 s on 16 vCPUs (AMD EPYC).", "a search for a step's saddles with the learned potential PET-MAD (75 atoms): 2,560 s on 16 vCPUs (Intel Xeon).", "rev-vdW-DF2 search for a saddle and its ends in our DFT code, with the learned potential PET-MAD choosing the steps (75 atoms): 2,627 s on 16 vCPUs (AMD EPYC).", "r²SCAN+rVV10 single point on a slab in our DFT code, with a search for lower electronic states, 2 runs (68 to 75 atoms): 124 to 278 s each on 16 vCPUs (AMD EPYC).", "optB88-vdW single point on a slab in our DFT code, with a search for lower electronic states, 2 runs (68 to 75 atoms): 75 to 443 s each on 16 vCPUs (Intel Xeon).", "RPBE single point on a slab in our DFT code, with a search for lower electronic states, 2 runs (68 to 75 atoms): 22 to 204 s each on 16 vCPUs (AMD EPYC).", "rev-vdW-DF2 force constants of an adsorbate by finite differences in our DFT code, 2 runs (75 atoms): 355 to 954 s each on 16 vCPUs (AMD EPYC, Intel Xeon)."]}